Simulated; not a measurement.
{"property": "hyperfine couplings of a paramagnetic defect, as ESR and ENDOR would see them", "host": "α-quartz SiO₂", "formula": "SiO2", "defect": "Al on a site of Si next to an interstitial K", "symbol": "Al_Si–K_i", "charge": 1, "spin_S": "1/2", "method": "Every coupling is calculated by DFT, and not measured, in the plane-wave PAW program VASP 6.6.1 (a patched build), with the tensors as in Szász, Hornos, Marsman and Gali (Phys. Rev. B 88, 075202). Each is under its method's name: the screened hybrid HSE06; DD-PBE0, an unscreened hybrid with a share of 1/ε∞ = 0.417 of exact exchange (with ε∞ from r²SCAN in our DFT code); the meta-GGA r²SCAN; or the GGA PBEsol. With less exact exchange a trapped carrier tends to spread further. The cell has 144 sites, on r²SCAN's lattice from our DFT code, with the Γ point alone, a cutoff of 400 eV and the PAW files Al_GW, K_sv, O and Si_GW. The starting structure and the spin came from an earlier search over sites, shapes and spins, in r²SCAN and HSE06 in our DFT code. HSE06 relaxed it at that spin, aiming at forces under 0.05 eV/Å. Each method was then made self-consistent at that one structure and spin, from HSE06's orbitals. The contact term includes VASP's perturbative term for the core's polarisation at O, which VASP finds with a GGA's potential in every method. It leaves out the frozen core's polarisation at Al, K and Si. The calculation is scalar-relativistic, with no spin–orbit coupling, and so has no g shift and no orbital term. It has no vibrations either. Nuclear spins, moments and abundances are from EasySpin's table, after Stone (IAEA INDC(NDS)-0658 and 0650).", "lab_check": "For nuclei other than transition-metal guests' own, the method passed its check against 73 measured couplings of 45 centres: HSE06's median error in a coupling's size was 7%, with 65 within 30%. DD-PBE0's was 7%, r²SCAN's 10% and PBEsol's 19%. HSE06's median error in 16 measured quadrupole couplings' sizes was 8%, and 58 of 71 centres had the point group of their source's model. Signs weren't checked, and many of the measured values were read from abstracts or from others' tables. Another 8 measured centres have no finished calculation.", "known_error": "In tests in HSE06 on a few centres, the largest coupling of the atom with the most spin changed by up to 7% in a cell twice as large (5 centres, in SiC, AlN, Si₃N₄ and HfO₂), by up to 3% with a higher cutoff and finer grids (9 centres), and by under 1% when relaxed further (10). In the first two of those tests, weaker couplings changed by up to 11% and 6%. All of those were at the Γ point. For five more centres in smaller cells of InGaZnO₄, In₂O₃ and ZnO, three of them at a mean-value point, the higher cutoff and finer grids changed none by over 4%. In narrower gaps the spin reaches further, and the errors are larger: for Se⁺ in Si, in PBEsol, 512 sites on a mesh changed the nearest Si's coupling by about 20%, and a weaker one by over a factor of two. Each PAW file was tested on a few small radicals or free ions, against all-electron X2C in PySCF in the same functional, with the coupling's operator by our own code. Each isotope below has VASP's error in a for the worst test with s-like spin, and for the worst with pure p or d spin, whose a comes from polarisation alone, where there was such a test. Those errors are percentages of the all-electron HSE06 value, and a positive one lies on the side away from zero. With p or d spin, much of r²SCAN's and PBEsol's difference from HSE06 in a is this error in the core's treatment, so b and the atoms' spins compare the functionals more fairly. The field gradients weren't tested in that way. Quadrupole couplings of B, Zn, Ga, Ge and In may be somewhat off. Searching 61 defects again, with three times the random moves, found a lower state at 7 of their 183 stable charges (4%).", "definitions": "Couplings are for H = S·A·I, with the state's whole spin S, and include the sign of the isotope's magnetic moment. The isotropic part a is the contact term. The axial part b is half of the dipolar principal value of largest size, so an axial tensor has a + 2b along its axis and a − b across it. At g = 2, 28.0 MHz splits a line by 1 mT. Vzz is the electric field gradient's principal value of largest size, and η is |Vxx − Vyy|/|Vzz|. In the methods other than HSE06, b and Vzz are from the principal values whose axes lie nearest to HSE06's. An atom's spin is the net spin, in electrons, of all the space that is nearer to it than to any other atom, so a vacancy's is shared among its neighbours. The parts by angular momentum are those within its PAW sphere, which misses much of a diffuse orbital and can take in some of a neighbour's. Places are in Å from the defect's middle. They and the axes are in the Cartesian frame of the primitive cell below. A small v is a vacancy.", "notes": ["DD-PBE0 gathers the spin more tightly, and has a force of 0.8 eV/Å at this structure. In a host that screens so weakly HSE06 can still spread a hole too far.", "A list of an atom's neighbours stops at twelve, so more can lie within its range of lengths.", "The quadrupole coupling of Al may be somewhat too small, through its PAW file."], "structure_in_HSE06": {"in_words": "One K lies between the sites, with 8 O at 2.42 to 3.09 Å and 4 Si at 2.97 to 3.12 Å. One Al lies on a 4-fold site of Si, with 4 O at 1.68 to 1.79 Å. Those two atoms are 3.16 Å apart.", "atoms_as_element_x_y_z_spin": ["K 0.58 -0.72 1.28 0.00", "Al -0.58 0.72 -1.28 -0.01", "O -1.40 1.44 -2.56 0.00", "O -1.23 -0.63 -0.46 0.00", "O 0.08 1.77 -0.04 0.35", "O 1.14 0.45 -1.69 0.57", "O 2.83 0.17 1.35 0.00", "O -1.35 -2.14 1.69 0.00"]}, "spin_on_all_atoms_by_element": {"HSE06": {"Al": -0.01, "K": 0.0, "O": 1.02, "Si": -0.01}, "DD-PBE0": {"Al": -0.01, "K": 0.0, "O": 1.02, "Si": -0.01}, "r²SCAN": {"Al": -0.01, "K": 0.0, "O": 1.02, "Si": -0.01}, "PBEsol": {"Al": -0.01, "K": 0.0, "O": 1.01, "Si": 0.0}}, "isotopes": {"²⁷Al": {"I": "5/2", "γ/2π_MHz/T": 11.103, "Q_barn": 0.1466, "natural_abundance_percent": 100.0, "tests_on_radicals": {"with s-like spin": {"all_electron_a_in_HSE06_MHz": 640, "VASP's_error_percent": {"HSE06": -1, "r²SCAN": -5, "PBEsol": 0}}, "with pure p spin": {"all_electron_a_in_HSE06_MHz": -118, "VASP's_error_percent": {"HSE06": 4, "r²SCAN": 11, "PBEsol": -4}}, "VASP's_error_in_b_in_HSE06_percent": 0}}, "³⁹K": {"I": "3/2", "γ/2π_MHz/T": 1.989, "Q_barn": 0.0585, "natural_abundance_percent": 93.2581, "tests_on_radicals": {"with s-like spin": {"all_electron_a_in_HSE06_MHz": 217, "VASP's_error_percent": {"HSE06": -9, "r²SCAN": -9, "PBEsol": -7}}}}, "¹⁷O": {"I": "5/2", "γ/2π_MHz/T": -5.774, "Q_barn": -0.0256, "natural_abundance_percent": 0.038, "tests_on_radicals": {"with s-like spin": {"all_electron_a_in_HSE06_MHz": -275, "VASP's_error_percent": {"HSE06": 3, "r²SCAN": 15, "PBEsol": 6}}, "with pure p spin": {"all_electron_a_in_HSE06_MHz": -58.8, "VASP's_error_percent": {"HSE06": 5, "r²SCAN": 69, "PBEsol": 19}}, "VASP's_error_in_b_in_HSE06_percent": 2}}, "²⁹Si": {"I": "1/2", "γ/2π_MHz/T": -8.465, "natural_abundance_percent": 4.6832, "tests_on_radicals": {"with s-like spin": {"all_electron_a_in_HSE06_MHz": -416, "VASP's_error_percent": {"HSE06": 1, "r²SCAN": -5, "PBEsol": 2}}, "with pure p spin": {"all_electron_a_in_HSE06_MHz": -145, "VASP's_error_percent": {"HSE06": 3, "r²SCAN": -15, "PBEsol": 8}}, "VASP's_error_in_b_in_HSE06_percent": -1}}}, "about_the_shells": "No symmetry was imposed on the runs. The approximate point group has those of the crystal's operations that keep the nearby atoms within 0.07 Å (0.2 Å in a flexible network, if its bonds match), and the main spins and their couplings within 15%, in HSE06 or on a mesh if one was run. Spins and tensors are averaged over it, since the supercell and its k-point often have less symmetry than the defect. Where they split like nuclei by more than that, the group found is too low. A shell is the nuclei of one element that lie about as far from the defect's middle and whose principal values match within about 5% of the largest, by symmetry or by chance. Its values are their mean, and its place, neighbours and axis are those of one of them. Only the defect's own atoms, those with the most spin and the most strongly coupled are given, and none that lies nearly as close to the defect's image in the next cell. The values are for one frozen structure, whose spin can be gathered on fewer atoms than ESR finds. A real centre that hops or tunnels between like distortions shows their average, and one on another of the host's sites may differ.", "approximate_point_group": "C1", "shells": [{"nucleus": "²⁷Al", "count": 1, "role": "the defect's own", "place_Å": "-0.58 0.72 -1.28", "from_the_nearest_atom_with_the_most_spin_Å": 1.79, "neighbours": "4 O at 1.68 to 1.79 Å", "spin_on_each_atom": {"HSE06": -0.013, "DD-PBE0": -0.015, "r²SCAN": -0.012, "PBEsol": -0.008}, "spin_in_its_sphere_in_HSE06": {"s": -0.003, "p": -0.007, "d": -0.003}, "isotropic_a_MHz": {"HSE06": -28.6, "DD-PBE0": -32.8, "r²SCAN": -26.3, "PBEsol": -21.9}, "axial_b_MHz": {"HSE06": -0.48, "DD-PBE0": -0.59, "r²SCAN": -0.42, "PBEsol": -0.57}, "principal_values_in_HSE06_MHz": [-29.6, -28.5, -27.7], "axis_of_b_in_HSE06": "0.18 0.94 -0.30", "quadrupole_coupling_eQVzz/h_MHz": {"HSE06": 14.0, "DD-PBE0": 14.5, "r²SCAN": 13.1, "PBEsol": 13.0}, "η_in_HSE06": 0.71}, {"nucleus": "³⁹K", "count": 1, "role": "the defect's own", "place_Å": "0.58 -0.72 1.28", "from_the_nearest_atom_with_the_most_spin_Å": 3.24, "neighbours": "8 O at 2.42 to 3.09 Å", "spin_on_each_atom": {"HSE06": -0.001, "DD-PBE0": -0.001, "r²SCAN": -0.001, "PBEsol": -0.001}, "isotropic_a_MHz": {"HSE06": -0.25, "DD-PBE0": -0.26, "r²SCAN": -0.32, "PBEsol": -0.28}, "axial_b_MHz": {"HSE06": 0.05, "DD-PBE0": 0.06, "r²SCAN": 0.04, "PBEsol": 0.05}, "principal_values_in_HSE06_MHz": [-0.32, -0.29, -0.14], "axis_of_b_in_HSE06": "0.02 -0.58 0.82", "quadrupole_coupling_eQVzz/h_MHz": {"HSE06": -5.95, "DD-PBE0": -5.94, "r²SCAN": -5.97, "PBEsol": -5.68}, "η_in_HSE06": 0.29}, {"nucleus": "¹⁷O", "count": 1, "role": "the one with the most spin in HSE06", "place_Å": "1.14 0.45 -1.69", "neighbours": "1 Si at 1.67 Å and 1 Al at 1.79 Å", "spin_on_each_atom": {"HSE06": 0.574, "DD-PBE0": 0.67, "r²SCAN": 0.502, "PBEsol": 0.433}, "spin_in_its_sphere_in_HSE06": {"s": 0.01, "p": 0.482}, "isotropic_a_MHz": {"HSE06": -46.3, "DD-PBE0": -62.8, "r²SCAN": -67.8, "PBEsol": -23.1}, "core's_part_of_a_in_HSE06_MHz": 77.4, "axial_b_MHz": {"HSE06": -92.1, "DD-PBE0": -107, "r²SCAN": -80.9, "PBEsol": -67.4}, "principal_values_in_HSE06_MHz": [-231, 46.0, 45.7], "axis_of_b_in_HSE06": "0.03 0.78 0.63", "quadrupole_coupling_eQVzz/h_MHz": {"HSE06": -8.6, "DD-PBE0": -10.7, "r²SCAN": -6.95, "PBEsol": -5.29}, "η_in_HSE06": 0.74}, {"nucleus": "¹⁷O", "count": 1, "place_Å": "0.08 1.77 -0.04", "from_the_nearest_atom_with_the_most_spin_Å": 2.37, "neighbours": "1 Si at 1.63 Å, 1 Al at 1.75 Å and 1 K at 2.87 Å", "spin_on_each_atom": {"HSE06": 0.35, "DD-PBE0": 0.298, "r²SCAN": 0.34, "PBEsol": 0.316}, "spin_in_its_sphere_in_HSE06": {"s": 0.007, "p": 0.301}, "isotropic_a_MHz": {"HSE06": -34.6, "DD-PBE0": -42.9, "r²SCAN": -47.3, "PBEsol": -17.2}, "core's_part_of_a_in_HSE06_MHz": 48.6, "axial_b_MHz": {"HSE06": -58.0, "DD-PBE0": -51.3, "r²SCAN": -55.6, "PBEsol": -49.5}, "principal_values_in_HSE06_MHz": [-151, 23.8, 23.0], "axis_of_b_in_HSE06": "0.76 -0.29 -0.59", "quadrupole_coupling_eQVzz/h_MHz": {"HSE06": 5.75, "DD-PBE0": 5.29, "r²SCAN": 5.35, "PBEsol": 4.97}, "η_in_HSE06": 0.6}, {"nucleus": "¹⁷O", "count": 1, "place_Å": "2.06 -0.11 -4.02", "from_the_nearest_atom_with_the_most_spin_Å": 2.56, "neighbours": "2 Si at 1.61 to 1.62 Å", "spin_on_each_atom": {"HSE06": 0.051, "DD-PBE0": 0.038, "r²SCAN": 0.07, "PBEsol": 0.079}, "spin_in_its_sphere_in_HSE06": {"s": 0.002, "p": 0.046}, "isotropic_a_MHz": {"HSE06": -11.8, "DD-PBE0": -13.2, "r²SCAN": -15.1, "PBEsol": -9.01}, "core's_part_of_a_in_HSE06_MHz": 7.52, "axial_b_MHz": {"HSE06": -9.35, "DD-PBE0": -7.41, "r²SCAN": -12.4, "PBEsol": -13.0}, "principal_values_in_HSE06_MHz": [-30.5, -2.5, -2.46], "axis_of_b_in_HSE06": "-0.45 -0.34 0.83", "quadrupole_coupling_eQVzz/h_MHz": {"HSE06": -5.06, "DD-PBE0": -5.3, "r²SCAN": -4.59, "PBEsol": -4.45}, "η_in_HSE06": 0.13}, {"nucleus": "²⁹Si", "count": 1, "place_Å": "2.10 1.06 -2.92", "from_the_nearest_atom_with_the_most_spin_Å": 1.67, "neighbours": "4 O at 1.59 to 1.67 Å", "spin_on_each_atom": {"HSE06": -0.005, "DD-PBE0": -0.006, "r²SCAN": -0.007, "PBEsol": -0.004}, "spin_in_its_sphere_in_HSE06": {"s": -0.003, "p": -0.006}, "isotropic_a_MHz": {"HSE06": 21.3, "DD-PBE0": 25.0, "r²SCAN": 21.9, "PBEsol": 17.7}, "axial_b_MHz": {"HSE06": -0.82, "DD-PBE0": -0.84, "r²SCAN": -0.59, "PBEsol": -0.66}, "principal_values_in_HSE06_MHz": [22.2, 22.0, 19.6], "axis_of_b_in_HSE06": "-0.56 -0.52 0.64"}, {"nucleus": "²⁹Si", "count": 1, "place_Å": "0.84 3.10 0.53", "from_the_nearest_atom_with_the_most_spin_Å": 3.47, "neighbours": "4 O at 1.60 to 1.63 Å", "spin_on_each_atom": {"HSE06": -0.001, "DD-PBE0": -0.001, "r²SCAN": -0.002, "PBEsol": 0.0}, "spin_in_its_sphere_in_HSE06": {"s": -0.002, "p": -0.003, "d": 0.001}, "isotropic_a_MHz": {"HSE06": 13.0, "DD-PBE0": 12.4, "r²SCAN": 14.4, "PBEsol": 12.0}, "axial_b_MHz": {"HSE06": 0.46, "DD-PBE0": 0.37, "r²SCAN": 0.42, "PBEsol": 0.54}, "principal_values_in_HSE06_MHz": [13.9, 13.0, 12.1]}, {"nucleus": "¹⁷O", "count": 1, "place_Å": "-0.26 4.05 1.23", "from_the_nearest_atom_with_the_most_spin_Å": 4.84, "neighbours": "2 Si at 1.61 to 1.63 Å", "spin_on_each_atom": {"HSE06": 0.014, "DD-PBE0": 0.008, "r²SCAN": 0.023, "PBEsol": 0.029}, "spin_in_its_sphere_in_HSE06": {"s": 0.001, "p": 0.013}, "isotropic_a_MHz": {"HSE06": -6.69, "DD-PBE0": -5.13, "r²SCAN": -9.05, "PBEsol": -7.54}, "core's_part_of_a_in_HSE06_MHz": 1.95, "axial_b_MHz": {"HSE06": -2.58, "DD-PBE0": -1.58, "r²SCAN": -3.99, "PBEsol": -4.76}, "principal_values_in_HSE06_MHz": [-11.9, -4.19, -4.03], "axis_of_b_in_HSE06": "0.42 0.89 0.18", "quadrupole_coupling_eQVzz/h_MHz": {"HSE06": -5.43, "DD-PBE0": -5.54, "r²SCAN": -5.09, "PBEsol": -4.99}, "η_in_HSE06": 0.24}], "agreement_between_methods": {"about": "Each is against HSE06. The overlap is 1 − Σ|s − s′|/Σ(|s| + |s′|) over all atoms, and is 1 where their spins are the same. The counts and the mean are over the shells above that have a principal value of 5 MHz or more in HSE06, and the mean is of the changes' sizes, in the principal value whose axis lies nearest to that of HSE06's largest.", "DD-PBE0": {"overlap_of_the_atoms'_spins": 0.91, "shells_with_the_same_sign_of_a": "7 of 7", "same_strongest_shell": true, "mean_change_in_the_largest_principal_value_percent": 14}, "r²SCAN": {"overlap_of_the_atoms'_spins": 0.92, "shells_with_the_same_sign_of_a": "7 of 7", "same_strongest_shell": true, "mean_change_in_the_largest_principal_value_percent": 14}, "PBEsol": {"overlap_of_the_atoms'_spins": 0.83, "shells_with_the_same_sign_of_a": "7 of 7", "same_strongest_shell": true, "mean_change_in_the_largest_principal_value_percent": 23}}, "host_crystal": {"space_group": "P3_221", "primitive_cell_Å": ["4.9192 0.0000 0.0000", "-2.4596 4.2602 0.0000", "0.0000 0.0000 5.4160"], "supercell_matrix": [[-2, 1, 0], [-2, -3, 0], [2, 1, 2]], "nearest_image_Å": 13}, "run_times": ["a rough start in PBEsol or PBEsol+U, an HSE06 relaxation, and the couplings in HSE06 and then in the three other methods, in VASP (145 atoms): 4,092 s on 16 vCPUs (AMD EPYC)."]}